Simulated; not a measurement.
{"formula": "Zn3In2S6", "space_group": "P3m1", "property": "relaxed structure and ground state", "method": {"name": "r²SCANh", "program": "dft", "in_general": "The crystal is relaxed with density functional theory in a plane-wave PAW code, using r²SCANh, a hybrid of r²SCAN with a tenth of exact exchange, with spin. DFT starts from a learned potential's guess (PET-MAD or PET-OMat) where that lies near the starting structure, and from the starting structure too where the guess goes far. A few collinear magnetic orders are tried wherever a moment survives, and the relaxation keeps the starting symmetry unless such an order lowers it. All this is at 0 K, for perfectly ordered crystals, without zero-point energy, spin–orbit coupling, a Hubbard U or long-range dispersion forces. Here r²SCAN relaxes each crystal first and searches its magnetic orders. r²SCANh then relaxes it again on a coarser k-mesh, and its energy is corrected to the usual mesh by the change that r²SCAN shows between the two. That leaves an error of about 2 meV per atom in an insulator, and up to 20 in a metal. Where both functionals give a crystal no moments and a gap of over 0.15 eV, and r²SCAN shows that the coarser mesh displaces its structure, that is corrected in the same way."}, "values": {"volume_Å3_per_atom": 21.53, "density_g_per_cm3": 4.33, "formation_energy_eV_per_atom": -0.844, "band_gap_eV": 0.77, "least_direct_gap_eV": 0.77, "magnetic_order": "none"}, "structure": {"cell": {"a": 3.876, "c": 18.196}, "sites": [["Zn", "1a", 0, 0, 0], ["Zn", "1a", 0, 0, 0.4219], ["Zn", "1b", "1/3", "2/3", 0.5891], ["In", "1b", "1/3", "2/3", 0.1845], ["In", "1c", "2/3", "1/3", 0.796], ["S", "1a", 0, 0, 0.238], ["S", "1a", 0, 0, 0.5568], ["S", "1a", 0, 0, 0.8766], ["S", "1b", "1/3", "2/3", 0.0466], ["S", "1b", "1/3", "2/3", 0.3851], ["S", "1b", "1/3", "2/3", 0.7246]], "relaxed_in": "r²SCANh", "starting_structure": "a calculated one from the Materials Project", "before_relaxation": {"space_group": "P3m1", "cell": {"a": 3.906, "c": 18.784}, "sites": [["Zn", "1a", 0, 0, 0], ["Zn", "1a", 0, 0, 0.4266], ["Zn", "1b", "1/3", "2/3", 0.5981], ["In", "1b", "1/3", "2/3", 0.1764], ["In", "1c", "2/3", "1/3", 0.8028], ["S", "1a", 0, 0, 0.2313], ["S", "1a", 0, 0, 0.5636], ["S", "1a", 0, 0, 0.8804], ["S", "1b", "1/3", "2/3", 0.0429], ["S", "1b", "1/3", "2/3", 0.3894], ["S", "1b", "1/3", "2/3", 0.7323]]}}, "notes_on_the_results": {"notes": ["Relaxed Zn₃In₂S₆: space group P3m1, 11 atoms in the primitive cell, 21.53 Å³ per atom, 4.33 g/cm³", "Neighbours: Zn1, Zn2 and Zn3 have 4 S at 2.25 to 2.47 Å [ZnS₄ tetrahedron, angles 105 to 114°]. In1 has 4 S (3 at 2.44 and 1 at 2.51 Å) [InS₄ tetrahedron, angles 105 to 114°]. In2 has 6 S (3 at 2.59 and 3 at 2.68 Å) [InS₆ octahedron, angles 85 to 97°]. S1 has 3 In at 2.44 Å. S2 has 4 Zn (3 at 2.31 and 1 at 2.45 Å). S3 and S6 have 1 Zn at 2.25 to 2.47 Å and 3 In at 2.59 to 2.68 Å. S4 has 3 Zn at 2.39 Å and 1 In at 2.51 Å. S5 has 3 Zn at 2.34 Å. The shortest Zn–Zn distance is 3.78 Å and In–In 3.88 Å.", "The strongest bonds, judged by their lengths, form layers, and the shortest contact between those is Zn–S at 3.35 Å.", "DFT ends in this structure both from the starting structure and from a learned potential's guess.", "Formation energy: −0.844 eV per atom, from hcp Zn (space group P6_3/mmc), tetragonal In (space group I4/mmm) and orthorhombic S₈ (space group Fddd).", "Magnetism: no moments.", "r²SCAN had relaxed the crystal to 21.59 Å³ per atom.", "Band gap (r²SCANh): 0.77 eV, direct, at Γ. On this structure r²SCAN's gap is 0.30 eV, and direct."]}, "run_times": {"this_calculation": ["r²SCAN single point, 8 runs (11 atoms): from 10 s (98 k-points, light settings) to 21 s (200 k-points) on 4 vCPUs (Intel Xeon), summing to 2.1 min.", "r²SCAN relaxation, 2 runs (11 atoms): 9 s (144 k-points, 7 steps) and 20 s (200 k-points, 2 steps) on 16 vCPUs.", "r²SCAN relaxation (11 atoms, 98 k-points, 7 steps): 28 s on 4 vCPUs (Intel Xeon).", "r²SCANh relaxation (11 atoms, 36 k-points, 8 steps): 31 s on 16 vCPUs (AMD EPYC).", "r²SCAN single point with band energies (11 atoms, 144 k-points, bands at 79 k-points): 6 s on 16 vCPUs (AMD EPYC).", "r²SCAN single point with band energies (11 atoms, 144 k-points, bands at 12 k-points): 12 s on 4 vCPUs (Intel Xeon).", "r²SCANh single point (11 atoms, 98 k-points): 26 s on 16 vCPUs (AMD EPYC).", "r²SCANh single point with band energies (11 atoms, 98 k-points, bands at 4 k-points): 33 s on 16 vCPUs (AMD EPYC).", "Together these used 45 vCPU-minutes."]}}